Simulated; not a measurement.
{"formula": "Mg3P2", "space_group": "Ia-3", "property": "self-trapping of a carrier as a small polaron", "of": {"carrier": "hole"}, "method": {"name": "r²SCAN supercell at one k-point, searched from several distortions in PBEsol, with the carrier's self-interaction avoided by taking its energy from an orbital of the distorted, neutral cell and its forces from a run with a twentieth of it", "program": "VASP 6.6.1, with our DFT code for the permittivities", "known_error": "In 34 cases in oxides and halides, of which only three were free holes, it agreed with measurement on whether a carrier traps itself."}, "notes": ["A starting distortion around a single atom was calculated for P, and for no other element.", "The remaining notes are on the crystal's structure and ground state.", "The gap in r²SCAN is typically 20 to 30% too narrow, by our tests."], "structure": {"cell": {"a": 12.011}, "sites": [["Mg", "48e", 0.1038, 0.1362, 0.6299], ["P", "8a", 0, 0, 0], ["P", "24d", 0.2737, 0, 0.25]], "relaxed_in": "r²SCAN", "starting_structure": "a measured one from the Crystallography Open Database"}, "values": {"trapping_energy_eV": 0.0}, "ground_state": {"method": "r²SCAN", "program": "our DFT code", "energy_above_hull_meV_per_atom": 0, "magnetic_order": "none"}, "notes_on_the_results": {"notes": ["The supercell has 80 atoms, and its images lie 12.0 Å apart. In that cell, at one mean-value k-point, away from Γ, VASP relaxed two starting distortions with PBEsol, in which none bound the hole, and then the likeliest of them with r²SCAN. In r²SCAN, at that k-point, the undistorted cell's highest filled orbital is 90% on P and 10% on Mg, counting only what lies within spheres about the atoms.", "No self-trapped hole was found. From the likeliest starting structure it spread too far to count as localised in both functionals, even when the forces that it exerts on the atoms were artificially increased. So the trapping energy is given as 0. A large polaron, wider than the cell, isn't ruled out."]}, "run_times": {"this_property": ["Our DFT code, r²SCAN single point (40 atoms, 3×3×3 k-mesh): 14 s on 4 vCPUs (AMD EPYC).", "Our DFT code, r²SCAN DFPT Γ-point phonons, permittivity and Born charges with their ground state (40 atoms, 3×3×3 k-mesh, further k-points of its own for the field's response): 2.4 min on 16 vCPUs (AMD EPYC).", "pydefect, finite-size charge corrections: 3 s on 4 vCPUs (AMD EPYC)."]}}